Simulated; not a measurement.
{"formula": "Sn3SbTe2", "space_group": "I4mm", "property": "plasma frequency and Fermi velocity", "method": {"name": "r²SCAN+rVV10", "program": "The DFT code and BoltzTraP2 26.3.1", "known_error": "In our tests on 28 metals, its plasma frequencies missed the measured ones by 13% in the median and were mostly too high, most of all in the magnets Fe and FeSn, at 1.7 and 2.6 times the measured."}, "notes": ["BoltzTraP2 interpolated the bands from 712 irreducible k-points. The sums over the Fermi surface are at 300 K, without spin–orbit coupling. The plasma frequency is Drude's, unscreened. All electrons are taken to have one mean free path λ, which isn't calculated. Correlations that make electrons heavier are left out."], "values": {"plasma_frequency_eV": 4.02, "rms_fermi_velocity_1e5_m_per_s": 7.55, "resistivity_times_mean_free_path_1e-16_ohm_m2": 25.0, "lowest_plasma_frequency_eV": 3.01, "highest_plasma_frequency_eV": 4.44, "resistivity_times_mean_free_path_along_best_axis_1e-16_ohm_m2": 21.2, "resistivity_times_mean_free_path_along_worst_axis_1e-16_ohm_m2": 39.4}, "structure": {"cell": {"a": 4.39, "c": 19.048}, "sites": [["Sn", "2a", 0, 0, 0], ["Sn", "2a", 0, 0, 0.3256], ["Sn", "2a", 0, 0, 0.6612], ["Sb", "2a", 0, 0, 0.1675], ["Te", "2a", 0, 0, 0.5023], ["Te", "2a", 0, 0, 0.8364]], "relaxed_in": "r²SCAN+rVV10", "starting_structure": "a calculated one from the Alexandria database"}, "ground_state": {"method": "r²SCAN+rVV10", "program": "dft", "energy_above_hull_meV_per_atom": 23, "magnetic_order": "none"}, "notes_on_the_results": {"notes": ["The plasma frequency is 4.44 eV in the ab plane and 3.01 along c, with a root mean square of 4.02. On their own k-mesh, these sums have 0.33 states per eV and atom at the Fermi level.", "The resistivity times λ is 21.2 × 10⁻¹⁶ Ω m² in the ab plane and 39.4 along c, with a harmonic mean of 25.0."]}, "run_times": {"this_property": ["r²SCAN+rVV10 single point with band energies, 2 runs (6 atoms, 243 k-points): 15 s (bands at 60 k-points) and 21 s (bands at 108 k-points) on 4 vCPUs (AMD EPYC).", "r²SCAN+rVV10 single point with band energies, 5 runs (6 atoms, 243 k-points): from 9 s (bands at 264 k-points) to 15 s (bands at 712 k-points) on 16 vCPUs (AMD EPYC), summing to 63 s.", "BoltzTraP2, band interpolation and Boltzmann transport, 4 runs (6 atoms, 3 bands): from 7 s (60 irreducible k-points) to 10 s (712 irreducible k-points) on 4 vCPUs (Intel Xeon), summing to 32 s.", "Together these used 21 vCPU-minutes."]}}